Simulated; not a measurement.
{"formula": "C8H12CaN2O8", "space_group": "P2_1/c", "property": "band gap under pressure", "method": {"name": "r²SCAN+rVV10, from cells of slightly less and more volume with the shape and atoms relaxed, at 0 K", "program": "dft", "known_error": "In our tests of r²SCAN on nine mostly stiff crystals without moments, the gap's dE/d ln V was on average 1.0 eV from the measured one and its dE/dP 7 meV per GPa, though a soft crystal's error per GPa can be many times that."}, "notes": ["The remaining notes are on the crystal's structure and ground state.", "The gap in r²SCAN+rVV10 is typically 20 to 30% too narrow, by our tests."], "caution": "Some of these results are doubtful; see the notes after them.", "values": {"gap_slope_with_pressure_meV_per_GPa": -24.7, "gap_slope_with_log_volume_eV": 0.79, "least_direct_gap_slope_with_log_volume_eV": -0.45, "hydrostatic_bulk_modulus_GPa": 31.8}, "structure": {"cell": {"a": 7.469, "b": 5.566, "c": 14.359, "beta": 115.19}, "sites": [["Ca", "2a", 0, 0, 0], ["C", "4e", 0.2065, 0.0274, 0.2935], ["C", "4e", 0.2587, 0.2267, 0.2356], ["C", "4e", 0.3472, 0.1775, 0.4662], ["C", "4e", 0.4885, 0.6855, 0.9278], ["O", "4e", 0.1355, 0.2538, 0.142], ["O", "4e", 0.2259, 0.7021, 0.09], ["O", "4e", 0.2175, 0.1631, 0.9408], ["O", "4e", 0.4102, 0.15, 0.7797], ["N", "4e", 0.3475, 0.0104, 0.4004], ["H", "4e", 0.0584, 0.0611, 0.2878], ["H", "4e", 0.2039, 0.6435, 0.7556], ["H", "4e", 0.1952, 0.5443, 0.1104], ["H", "4e", 0.3636, 0.74, 0.1377], ["H", "4e", 0.4102, 0.6443, 0.4214], ["H", "4e", 0.447, 0.1943, 0.6276]], "relaxed_in": "r²SCAN+rVV10", "starting_structure": "a measured one from the Crystallography Open Database"}, "ground_state": {"method": "r²SCAN+rVV10", "program": "dft", "energy_above_hull_meV_per_atom": 129, "band_gap_eV": 4.67, "magnetic_order": "none"}, "notes_on_the_results": {"notes": ["With 2% less and more volume (steps of 0.02 in ln V), and the shape and atoms relaxed, the pressure changes by +0.67 and −0.60 GPa, which is a bulk modulus of 31.8 GPa. Each 1% of volume changes a by 0.49%, b by 0.33% and c by 0.29%, and the angles too.", "The r²SCAN+rVV10 gap changes by −16 meV when squeezed and by +15 meV when stretched, so dE/d ln V is 0.79 eV and dE/dP is −24.7 meV per GPa.", "The least direct gap changes by +9 meV when squeezed and by −9 meV when stretched, so its dE/d ln V is −0.45 eV and its dE/dP is 14.2 meV per GPa.", "A slope of under 1 eV in the volume is within the method's error, so even its sign is unsure."]}, "run_times": {"this_property": ["r²SCAN+rVV10 relaxation in a fixed cell, 7 runs (62 atoms, 80 k-points): from 34 s (4 steps) to 2.2 min (7 steps) on 16 vCPUs, summing to 8.0 min.", "r²SCAN+rVV10 single point with band energies, 3 runs (62 atoms, 18 k-points): from 15 s (bands at 33 k-points) to 19 s (bands at 29 k-points) on 16 vCPUs, summing to 51 s.", "Together these used 2.3 vCPU-hours."]}}